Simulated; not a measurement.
{"formula": "BiMn6O8(PO4)", "space_group": "F-43m", "property": "orbital make-up of the electronic states", "method": {"name": "r²SCAN+U (U = 1.7 eV on Mn), with Löwdin's projections of the states", "program": "our DFT code", "known_error": "In our tests on eleven compounds of Cr to Ni, VASP's U, which acts on other orbitals than our DFT code's, gave the d states 1 to 9 points more of the valence edge, in one made the lowest empty state another band's, and moved the d states' centre up by up to 0.4 eV and the anion's p down by up to 0.6 in the five where those were compared, while another choice of orbitals often changes a share by 10 to 60% of itself."}, "notes": ["Our DFT code projects the states on free atoms' orbitals, made orthogonal by Löwdin's method, and our own script averages over energy, so counts and shares are approximate.", "A shell's centre is the mean energy of the middle 80% of its filled states, over all its element's atoms, and its marks are the means around their 10% and 90% points. Its count includes its share of the bonds, so a formally empty shell has one too.", "What a shell has below the lowest energy that is counted, as in the 2s bands of N, O and F, is left out, so its count can be short.", "Energies are from the Fermi level, and states are counted down to −12 eV, or −17 for Bi 6s. A shell may have gaps between its marks, so its centre is a mean and needn't be a level. Weight in a distant band can pull a mark far out, and the centre too.", "The U lowers the filled states of the shell that it acts on and raises the empty ones, so these figures depend on its size.", "Densities of states are of both spins, and are converged to about 5%, except beside narrow peaks and in dips. Those at the Fermi level are averaged over about 0.1 eV, so beside a steep edge they take in its tail.", "The rest of the states lies in shells that aren't named, such as most elements' outer s, or in no orbital, as between the atoms. Most metals' empty p shells aren't projected on, so their neighbours' counts and shares take in part of that weight.", "These states are calculated without spin–orbit coupling, which would split Bi 6p.", "The remaining notes are on the crystal's structure and ground state.", "r²SCAN+U can choose the wrong magnetic order, or give one to a crystal that really has none."], "caution": "The crystal's structure or ground state is in some doubt; see the notes after the results.", "structure": {"cell": {"a": 9.706}, "sites": [["Bi", "4a", 0, 0, 0], ["Mn", "24g", 0.0034, 0.25, 0.25], ["P", "4b", 0.5, 0.5, 0.5], ["O", "16e", 0.1432, 0.1432, 0.1432], ["O", "16e", 0.4088, 0.4088, 0.4088], ["O", "16e", 0.8536, 0.8536, 0.8536]], "relaxed_in": "r²SCAN+U (U = 1.7 eV on Mn)", "starting_structure": "a calculated one from the Materials Project"}, "values": {"filled_shells": {"Bi 6s": {"electrons_per_atom": 1.8, "centre_eV": -8.85, "lower_mark_eV": -10.7, "upper_mark_eV": -1.1}, "Bi 6p": {"electrons_per_atom": 1.2, "centre_eV": -5.09, "lower_mark_eV": -6.8, "upper_mark_eV": -2.6}, "Mn 3d": {"electrons_per_atom": 5.0, "centre_eV": -4.27, "lower_mark_eV": -6.4, "upper_mark_eV": -2.0}, "P 3p": {"electrons_per_atom": 1.1, "centre_eV": -7.56, "lower_mark_eV": -8.3, "upper_mark_eV": -4.8}, "O 2p": {"electrons_per_atom": 5.1, "centre_eV": -4.6, "lower_mark_eV": -7.4, "upper_mark_eV": -2.2}}, "states_at_the_fermi_level_per_eV_per_atom": 0.24, "mean_states_per_eV_per_atom_in_ranges_from_the_fermi_level": {"−1.5 to 0 eV": 0.16, "−0.3 to 0 eV": 0.22, "0 to 0.3 eV": 0.17, "0 to 1.5 eV": 0.13}, "shares_at_the_fermi_level_percent": {"Mn 3d": 49, "O 2p": 42, "Bi 6p": 1, "the rest": 7}, "states_at_the_fermi_level_per_eV_per_atom_of_its_element": {"Bi 6s": 0.022, "Bi 6p": 0.038, "Mn 3d": 0.39, "P 3p": 0.003, "O 2p": 0.17}}, "ground_state": {"method": "r²SCAN+U", "program": "our DFT code", "energy_above_hull_meV_per_atom": 27, "magnetic_order": "ferromagnetic", "kind_of_order_is_decided_in_this_method": false}, "notes_on_the_results": {"notes": ["Within 1.5 eV of the Fermi level the density of states, per eV and atom and averaged over about 0.1 eV, is highest (0.33) at −1.35 eV. Unaveraged, it is under 0.002, as in a gap or a very light band, from about −1.12 to −0.87 eV.", "The remaining notes are on the crystal's structure and ground state.", "The gap depends on the magnetic order: on the k-points of the final runs in r²SCAN+U, an order with opposed spins at +10.3 meV per Mn has a gap of about 0.4 eV, where the given order has none.", "The electrons with a U may settle in several states, and this is the lowest that a search found in this cell.", "The crystal comes out as a metal with its U, which suits insulators: a U favours moments, and an order of charges or orbitals that would open a gap can be missed."]}, "run_times": {"this_property": ["Our DFT code, r²SCAN+U single point with density of states (20 atoms, 7×7×7 k-mesh, 12×12×12 k-mesh for the density of states, spin-polarised): 72 s on 16 vCPUs (AMD EPYC)."]}}